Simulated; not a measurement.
{"formula": "BaNd2O4", "space_group": "Pnma", "property": "infrared spectrum", "method": {"name": "r²SCAN, from the harmonic vibrations at Γ and the Born charges", "program": "our DFT code", "known_error": "In our tests of r²SCAN on 200 measured infrared and Raman lines of 41 crystals, half of the frequencies were within 1.6% and nine in ten within 7%, soft ones worst, but no intensity was compared with a measurement; none of those tests used our PAW files with 4f in the core."}, "notes": ["By symmetry, the optical modes are 14Ag + 7B1g + 14B2g + 7B3g, seen in Raman spectra alone; 13B1u + 6B2u + 13B3u, seen in infrared spectra alone; and 7Au, seen in neither.", "Only a few kinds of bond are examined in naming a mode's motion, so it may also stretch others.", "The lines are at their harmonic, transverse frequencies. Stability away from Γ wasn't calculated. Intensities are areas, averaged over directions and for a mole of the formula as it's written. A relative one has the largest as 100, and is null where symmetry forbids the line. Brackets give the direction of the field that is absorbed. Only the main shares of the kinetic energy are given.", "The remaining notes are on the crystal's structure and ground state.", "Nd is calculated as trivalent, with its 4f electrons held in the core, so their moment and levels are left out. Its PAW file is pslibrary's, regenerated with an added f projector that was set by agreement with VASP.", "The gap in r²SCAN is usually too narrow, but the 4f levels that are left out, above all Pr's and Tb's, can really lie inside a wide gap, and make the real one narrower still."], "caution": "The crystal's structure or ground state is in some doubt; see the notes after the results.", "values": {"infrared_active_lines": 32, "strongest_line_cm-1": 218, "its_intensity_km_per_mol": 1985, "total_intensity_km_per_mol": 6081, "highest_polar_longitudinal_frequency_cm-1": 569, "lines": [{"frequency_cm-1": 47, "symmetry": "Au", "relative_intensity": null, "raman_active": false, "kinetic_energy": "Ba 53%, Nd 42%"}, {"frequency_cm-1": 51, "symmetry": "B1g", "relative_intensity": null, "raman_active": true, "kinetic_energy": "Ba 90%"}, {"frequency_cm-1": 59, "symmetry": "B3g", "relative_intensity": null, "raman_active": true, "kinetic_energy": "Ba 99%"}, {"frequency_cm-1": 59, "symmetry": "Ag", "relative_intensity": null, "raman_active": true, "kinetic_energy": "Nd 69%, Ba 21%"}, {"frequency_cm-1": 60, "symmetry": "B2u (∥ b)", "relative_intensity": 0, "raman_active": false, "kinetic_energy": "Ba 55%, Nd 43%"}, {"frequency_cm-1": 60, "symmetry": "B3u (∥ a)", "relative_intensity": 2, "raman_active": false, "kinetic_energy": "Nd 71%, O 25%"}, {"frequency_cm-1": 65, "symmetry": "B1u (∥ c)", "relative_intensity": 0, "raman_active": false, "kinetic_energy": "Ba 47%, Nd 46%"}, {"frequency_cm-1": 66, "symmetry": "Au", "relative_intensity": null, "raman_active": false, "kinetic_energy": "Nd 63%, Ba 31%"}, {"frequency_cm-1": 71, "symmetry": "Au", "relative_intensity": null, "raman_active": false, "kinetic_energy": "Nd 78%, Ba 16%"}, {"frequency_cm-1": 75, "symmetry": "B1g", "relative_intensity": null, "raman_active": true, "kinetic_energy": "Nd 94%"}, {"frequency_cm-1": 77, "symmetry": "B3u (∥ a)", "relative_intensity": 0, "raman_active": false, "kinetic_energy": "Ba 51%, Nd 41%"}, {"frequency_cm-1": 81, "symmetry": "B3g", "relative_intensity": null, "raman_active": true, "kinetic_energy": "Nd 96%"}, {"frequency_cm-1": 82, "symmetry": "B2g", "relative_intensity": null, "raman_active": true, "kinetic_energy": "Nd 50%, Ba 47%"}, {"frequency_cm-1": 82, "symmetry": "Ag", "relative_intensity": null, "raman_active": true, "kinetic_energy": "Ba 84%"}, {"frequency_cm-1": 85, "symmetry": "B2u (∥ b)", "relative_intensity": 0, "raman_active": false, "kinetic_energy": "Nd 80%, Ba 16%"}, {"frequency_cm-1": 93, "symmetry": "B3g", "relative_intensity": null, "raman_active": true, "kinetic_energy": "Nd 96%"}, {"frequency_cm-1": 94, "symmetry": "B1u (∥ c)", "relative_intensity": 0, "raman_active": false, "kinetic_energy": "Nd 80%"}, {"frequency_cm-1": 97, "symmetry": "B2g", "relative_intensity": null, "raman_active": true, "kinetic_energy": "Ba 57%, Nd 41%"}, {"frequency_cm-1": 99, "symmetry": "Ag", "relative_intensity": null, "raman_active": true, "kinetic_energy": "Ba 62%, Nd 28%"}, {"frequency_cm-1": 100, "symmetry": "B1g", "relative_intensity": null, "raman_active": true, "kinetic_energy": "Nd 88%"}, {"frequency_cm-1": 113, "symmetry": "B3u (∥ a)", "relative_intensity": 5, "raman_active": false, "kinetic_energy": "Nd 42%, Ba 37%, O 20%"}, {"frequency_cm-1": 117, "symmetry": "B1u (∥ c)", "relative_intensity": 6, "raman_active": false, "kinetic_energy": "Nd 56%, Ba 24%, O 20%"}, {"frequency_cm-1": 120, "symmetry": "B2g", "relative_intensity": null, "raman_active": true, "kinetic_energy": "Nd 41%, O 30%, Ba 29%"}, {"frequency_cm-1": 127, "symmetry": "B3u (∥ a)", "relative_intensity": 5, "raman_active": false, "kinetic_energy": "Ba 47%, Nd 35%, O 18%"}, {"frequency_cm-1": 133, "symmetry": "B1u (∥ c)", "relative_intensity": 2, "raman_active": false, "kinetic_energy": "Ba 47%, Nd 44%"}, {"frequency_cm-1": 140, "symmetry": "Ag", "relative_intensity": null, "raman_active": true, "kinetic_energy": "Nd 57%, O 43%"}, {"frequency_cm-1": 151, "symmetry": "B2g", "relative_intensity": null, "raman_active": true, "kinetic_energy": "Nd 45%, Ba 37%, O 18%"}, {"frequency_cm-1": 153, "symmetry": "B2g", "relative_intensity": null, "raman_active": true, "kinetic_energy": "Nd 47%, O 37%, Ba 16%"}, {"frequency_cm-1": 158, "symmetry": "Ag", "relative_intensity": null, "raman_active": true, "kinetic_energy": "Nd 92%"}, {"frequency_cm-1": 160, "symmetry": "B1u (∥ c)", "relative_intensity": 0, "raman_active": false, "kinetic_energy": "O 35%, Nd 33%, Ba 32%"}, {"frequency_cm-1": 160, "symmetry": "B3u (∥ a)", "relative_intensity": 0, "raman_active": false, "kinetic_energy": "Nd 66%, O 20%"}, {"frequency_cm-1": 174, "symmetry": "B1u (∥ c)", "relative_intensity": 0, "raman_active": false, "kinetic_energy": "O 75%, Nd 18%"}, {"frequency_cm-1": 175, "symmetry": "Ag", "relative_intensity": null, "raman_active": true, "kinetic_energy": "O 47%, Nd 45%"}, {"frequency_cm-1": 175, "symmetry": "B2g", "relative_intensity": null, "raman_active": true, "kinetic_energy": "Nd 55%, O 35%"}, {"frequency_cm-1": 187, "symmetry": "B2g", "relative_intensity": null, "raman_active": true, "kinetic_energy": "Nd 91%"}, {"frequency_cm-1": 195, "symmetry": "B3u (∥ a)", "relative_intensity": 3, "raman_active": false, "kinetic_energy": "O 58%, Nd 28%"}, {"frequency_cm-1": 208, "symmetry": "Ag", "relative_intensity": null, "raman_active": true, "kinetic_energy": "Nd 50%, O 35%"}, {"frequency_cm-1": 218, "symmetry": "B2u (∥ b)", "relative_intensity": 100, "raman_active": false, "kinetic_energy": "O 87%", "motion": "stretches Nd–O"}, {"frequency_cm-1": 229, "symmetry": "Au", "relative_intensity": null, "raman_active": false, "kinetic_energy": "O 93%", "motion": "stretches Nd–O"}, {"frequency_cm-1": 230, "symmetry": "B3u (∥ a)", "relative_intensity": 17, "raman_active": false, "kinetic_energy": "O 81%, Nd 18%"}, {"frequency_cm-1": 238, "symmetry": "Au", "relative_intensity": null, "raman_active": false, "kinetic_energy": "O 93%", "motion": "stretches Nd–O"}, {"frequency_cm-1": 240, "symmetry": "B1u (∥ c)", "relative_intensity": 61, "raman_active": false, "kinetic_energy": "O 77%, Nd 21%", "motion": "stretches Nd–O"}, {"frequency_cm-1": 245, "symmetry": "B2u (∥ b)", "relative_intensity": 0, "raman_active": false, "kinetic_energy": "O 97%", "motion": "stretches Nd–O"}, {"frequency_cm-1": 245, "symmetry": "B3u (∥ a)", "relative_intensity": 46, "raman_active": false, "kinetic_energy": "O 83%, Nd 17%", "motion": "stretches Nd–O"}, {"frequency_cm-1": 248, "symmetry": "B1u (∥ c)", "relative_intensity": 11, "raman_active": false, "kinetic_energy": "O 80%, Nd 20%", "motion": "stretches Nd–O"}, {"frequency_cm-1": 251, "symmetry": "Ag", "relative_intensity": null, "raman_active": true, "kinetic_energy": "O 61%, Nd 34%"}, {"frequency_cm-1": 253, "symmetry": "B1g", "relative_intensity": null, "raman_active": true, "kinetic_energy": "O 96%", "motion": "stretches Nd–O"}, {"frequency_cm-1": 262, "symmetry": "B3g", "relative_intensity": null, "raman_active": true, "kinetic_energy": "O 97%", "motion": "stretches Nd–O"}, {"frequency_cm-1": 269, "symmetry": "B3g", "relative_intensity": null, "raman_active": true, "kinetic_energy": "O 98%", "motion": "stretches Nd–O"}, {"frequency_cm-1": 270, "symmetry": "B2g", "relative_intensity": null, "raman_active": true, "kinetic_energy": "O 93%", "motion": "stretches Nd–O"}, {"frequency_cm-1": 274, "symmetry": "B1g", "relative_intensity": null, "raman_active": true, "kinetic_energy": "O 99%", "motion": "stretches Nd–O"}, {"frequency_cm-1": 289, "symmetry": "Ag", "relative_intensity": null, "raman_active": true, "kinetic_energy": "O 95%", "motion": "stretches Nd–O"}, {"frequency_cm-1": 304, "symmetry": "B3u (∥ a)", "relative_intensity": 0, "raman_active": false, "kinetic_energy": "O 92%", "motion": "stretches Nd–O"}, {"frequency_cm-1": 310, "symmetry": "B2g", "relative_intensity": null, "raman_active": true, "kinetic_energy": "O 97%", "motion": "stretches Nd–O"}, {"frequency_cm-1": 313, "symmetry": "Au", "relative_intensity": null, "raman_active": false, "kinetic_energy": "O 99%", "motion": "stretches Nd–O"}, {"frequency_cm-1": 316, "symmetry": "B2u (∥ b)", "relative_intensity": 1, "raman_active": false, "kinetic_energy": "O 99%", "motion": "stretches Nd–O"}, {"frequency_cm-1": 327, "symmetry": "B1u (∥ c)", "relative_intensity": 0, "raman_active": false, "kinetic_energy": "O 92%", "motion": "stretches Nd–O"}, {"frequency_cm-1": 331, "symmetry": "Ag", "relative_intensity": null, "raman_active": true, "kinetic_energy": "O 96%", "motion": "stretches Nd–O"}, {"frequency_cm-1": 336, "symmetry": "B3g", "relative_intensity": null, "raman_active": true, "kinetic_energy": "O 99%", "motion": "stretches Nd–O"}, {"frequency_cm-1": 338, "symmetry": "B2g", "relative_intensity": null, "raman_active": true, "kinetic_energy": "O 93%"}, {"frequency_cm-1": 339, "symmetry": "B1g", "relative_intensity": null, "raman_active": true, "kinetic_energy": "O 99%", "motion": "stretches Nd–O"}, {"frequency_cm-1": 361, "symmetry": "B1u (∥ c)", "relative_intensity": 18, "raman_active": false, "kinetic_energy": "O 98%", "motion": "stretches Nd–O"}, {"frequency_cm-1": 367, "symmetry": "Ag", "relative_intensity": null, "raman_active": true, "kinetic_energy": "O 98%", "motion": "stretches Nd–O"}, {"frequency_cm-1": 384, "symmetry": "B2g", "relative_intensity": null, "raman_active": true, "kinetic_energy": "O 99%", "motion": "stretches Nd–O"}, {"frequency_cm-1": 385, "symmetry": "B3g", "relative_intensity": null, "raman_active": true, "kinetic_energy": "O 97%", "motion": "stretches Nd–O"}, {"frequency_cm-1": 386, "symmetry": "B2u (∥ b)", "relative_intensity": 8, "raman_active": false, "kinetic_energy": "O 97%", "motion": "stretches Nd–O"}, {"frequency_cm-1": 386, "symmetry": "B1g", "relative_intensity": null, "raman_active": true, "kinetic_energy": "O 97%", "motion": "stretches Nd–O"}, {"frequency_cm-1": 386, "symmetry": "Au", "relative_intensity": null, "raman_active": false, "kinetic_energy": "O 97%", "motion": "stretches Nd–O"}, {"frequency_cm-1": 391, "symmetry": "Ag", "relative_intensity": null, "raman_active": true, "kinetic_energy": "O 99%", "motion": "stretches Nd–O"}, {"frequency_cm-1": 395, "symmetry": "B3u (∥ a)", "relative_intensity": 14, "raman_active": false, "kinetic_energy": "O 98%", "motion": "stretches Nd–O"}, {"frequency_cm-1": 428, "symmetry": "B1u (∥ c)", "relative_intensity": 0, "raman_active": false, "kinetic_energy": "O 92%"}, {"frequency_cm-1": 428, "symmetry": "B3u (∥ a)", "relative_intensity": 1, "raman_active": false, "kinetic_energy": "O 94%", "motion": "stretches Nd–O"}, {"frequency_cm-1": 438, "symmetry": "B2g", "relative_intensity": null, "raman_active": true, "kinetic_energy": "O 94%"}, {"frequency_cm-1": 438, "symmetry": "Ag", "relative_intensity": null, "raman_active": true, "kinetic_energy": "O 99%", "motion": "stretches Nd–O"}, {"frequency_cm-1": 501, "symmetry": "B3u (∥ a)", "relative_intensity": 0, "raman_active": false, "kinetic_energy": "O 92%", "motion": "stretches Nd–O"}, {"frequency_cm-1": 506, "symmetry": "B1u (∥ c)", "relative_intensity": 0, "raman_active": false, "kinetic_energy": "O 98%", "motion": "stretches Nd–O"}, {"frequency_cm-1": 513, "symmetry": "B2g", "relative_intensity": null, "raman_active": true, "kinetic_energy": "O 96%", "motion": "stretches Nd–O"}, {"frequency_cm-1": 545, "symmetry": "B3u (∥ a)", "relative_intensity": 0, "raman_active": false, "kinetic_energy": "O 99%", "motion": "stretches Nd–O"}, {"frequency_cm-1": 552, "symmetry": "B1u (∥ c)", "relative_intensity": 2, "raman_active": false, "kinetic_energy": "O 96%", "motion": "stretches Nd–O"}, {"frequency_cm-1": 557, "symmetry": "Ag", "relative_intensity": null, "raman_active": true, "kinetic_energy": "O 98%", "motion": "stretches Nd–O"}, {"frequency_cm-1": 561, "symmetry": "B2g", "relative_intensity": null, "raman_active": true, "kinetic_energy": "O 96%", "motion": "stretches Nd–O"}]}, "structure": {"cell": {"a": 10.631, "b": 3.617, "c": 12.523}, "sites": [["Ba", "4c", 0.2495, 0.25, 0.1473], ["Nd", "4c", 0.075, 0.25, 0.8874], ["Nd", "4c", 0.0811, 0.25, 0.389], ["O", "4c", 0.0705, 0.25, 0.5771], ["O", "4c", 0.2873, 0.25, 0.8284], ["O", "4c", 0.376, 0.25, 0.5179], ["O", "4c", 0.4869, 0.25, 0.2828]], "relaxed_in": "r²SCAN", "starting_structure": "a calculated one from the Materials Project"}, "ground_state": {"method": "r²SCAN", "program": "our DFT code", "energy_above_hull_meV_per_atom": 0, "magnetic_order_without_4f_moments": "none"}, "notes_on_the_results": {"notes": ["The Born charges, as means over directions and each element's atoms, are 2.67 for Ba, 3.99 for Nd and −2.66 for O. A line's dipole needn't follow from the mean Born charges, since their principal values run from −3.36 to −1.95 for O.", "The remaining notes are on the crystal's structure and ground state.", "Learned potentials relaxed some other structures of this formula and put them higher, and DFT didn't calculate them, so one may still be lower."]}, "run_times": {"this_property": ["Our DFT code, r²SCAN DFPT Γ-point phonons, permittivity and Born charges with their ground state (28 atoms, 24 k-points, 24-point k-mesh for the field's response in a reduced basis): 12 min on 16 vCPUs (AMD EPYC)."]}}